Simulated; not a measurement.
{"formula": "Zn2SnSiP4", "space_group": "I-4", "property": "point defect", "of": {"defect": "Al on Si's site"}, "method": {"name": "HSE06 supercell at one k-point, with the atoms held where r²SCAN left them after a search in PBEsol, and corrected for its size", "program": "VASP 6.6.1, with our DFT code for the band gap and the permittivities, and pydefect 0.10.1 for the correction", "known_error": "Only two deep acceptors' levels were checked, which were 0.06 and 0.13 eV deeper than measured."}, "notes": ["Charges from +1 to −1 were calculated, in a supercell of 48 atoms whose images lie 10.3 Å apart. There, at one mean-value k-point, away from Γ, VASP relaxed eight defect structures with PBEsol, and then, with r²SCAN, the best at each charge that the defect held. A relaxation stops, often at its first step in the second functional, once it is predicted to gain under 4 meV more in the first or 8 meV in the second, and that gain is counted. One that runs out of steps may have up to 50 meV left. The size correction (after Kumagai and Oba) uses a static permittivity of 12.1.", "Only the nearest neighbours are listed, so longer bonds may be left out.", "A shallow level's depth isn't the hybrid's own, since the model takes its mass and permittivity from the study in r²SCAN.", "The remaining notes are on the crystal's structure and ground state.", "The gap in r²SCAN is typically 20 to 30% too narrow, by our tests."], "caution": "Some of these results are doubtful; see the notes after them.", "structure": {"cell": {"a": 5.512, "c": 10.9}, "sites": [["Zn", "2a", 0, 0, 0], ["Zn", "2c", 0, 0.5, 0.25], ["Sn", "2b", 0, 0, 0.5], ["Si", "2d", 0, 0.5, 0.75], ["P", "8g", 0.2284, 0.2482, 0.8667]], "relaxed_in": "r²SCAN", "starting_structure": "a calculated one from the Open Quantum Materials Database"}, "values": {"host_band_gap_eV": 1.95, "stable_charges": [0, -1], "transition_levels": [{"charges": "0/-1", "above_valence_band_eV": 0.04, "below_conduction_band_eV": 1.91, "kind": "shallow acceptor"}]}, "ground_state": {"method": "r²SCAN", "program": "our DFT code", "energy_above_hull_meV_per_atom": 9, "magnetic_order": "none"}, "notes_on_the_results": {"notes": ["VASP then ran HSE06 on two of the defect's structures and on the perfect cell, with the atoms held. Those are the states that were stable in r²SCAN or might become so, and the hybrid hasn't tested any other charge. The valence-band top is the perfect cell's highest level, moved by r²SCAN's step from its k-point to the true top, and the gap of 1.9 eV is HSE06's by our DFT code. These values leave out spin–orbit coupling, which narrows the ground state's gap by 0.02 eV.", "As the Fermi level rises through the gap, the defect's charge goes from 0 to −1. (0/−1) is shallow: no deeper state of its hole was found, and a hydrogen-like model with a calculated band mass of 0.44 free-electron masses binds it by roughly 0.041 eV. No positive state was found to be stable in the gap.", "Counting from the valence-band top, the study from r²SCAN's energies, in the same gap, has (0/−1) shallow, about 0.041 eV from the valence-band top by a hydrogen-like model.", "At a charge of −1, it has 4 P at 2.34 Å, where Si had 4 P at 2.26 Å.", "In HSE06 some of the charge is in a band at a charge of 0, so that state is left out.", "These further numbers aren't settled. A state at a charge of 0 isn't counted, since some of the charge is in a band. If it is counted, then by HSE06's own states, at 0 and −1, (0/−1) lies 0.21 eV above the valence-band top. The energy of so spread a hole depends on the cell. At its one k-point, the perfect crystal's highest filled level lies 0.16 eV below the valence-band top, and the hole gains up to 0.13 eV by exchange with itself."]}, "run_times": {"this_property": ["Our DFT code, r²SCAN single point (8 atoms, 4×4×4 k-mesh): 6 s on 4 vCPUs (Intel Xeon 6975P-C).", "Our DFT code, HSE06 single point with band energies (8 atoms, 5×5×5 k-mesh, bands at 6 k-points): 51 s on 16 vCPUs (AMD EPYC).", "Our DFT code, r²SCAN single point with band energies (8 atoms, 128 k-points, bands at 4 k-points): 5 s on 4 vCPUs (Intel Xeon 6975P-C).", "Our DFT code, r²SCAN DFPT Γ-point phonons, permittivity and Born charges with their ground state (8 atoms, 5×5×5 k-mesh, further k-points of its own for the field's response): 18 s on 16 vCPUs (AMD EPYC).", "pydefect, finite-size charge corrections, 8 runs: 2 to 3 s each on 4 vCPUs (AMD EPYC), summing to 19 s.", "Its runs, timed or not, include those on the perfect crystal, and the semilocal search for the defect's structures."]}}